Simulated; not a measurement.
{"formula": "GeSe", "space_group": "Pnma", "property": "phonon spectrum", "method": {"name": "harmonic phonons by finite displacements in r²SCAN+rVV10", "program": "The DFT code for the forces and phonopy 4.13 for the interpolation, with our own scripts for the force constants and sums", "known_error": "In our tests of r²SCAN on insulators without moments, the highest optical frequency at Γ, without any longitudinal shift, was typically 1.3% from the measured one (91 crystals) and the entropy at 298 K 1.2% (62), with nine in ten within about 6 and 4%, but one soft polar mode was 30% too low."}, "notes": ["The force constants are from frozen waves at 8 distinct wavevectors, on a superlattice that is at least 7 Å across.", "The LO–TO splitting is from Born charges and ε∞ found by perturbation theory with r²SCAN.", "The sums over the modes are given whether or not the crystal survives to each temperature, and leave out anharmonicity and thermal expansion.", "An instability between the calculated wavevectors could be missed, as could a weak one to a uniform strain.", "The Debye temperature is that of a Debye spectrum with the same mean frequency, and can lie far from the usual one, which rests on the sound waves.", "The dispersion's lines are in the reciprocal axes of the conventional cell, and run from Γ up to the wave that doubles the primitive cell. A point with * is interpolated, which is least sure for the lowest branches, and can make a real mode imaginary. At ζ = 0 the longitudinal modes have their shift for that direction. On a superlattice under 10 Å across, a low mode with * can be off by half or more, as one was in our test of HfVGe. Here the interpolation may well make the lowest modes too soft.", "A negative frequency is an imaginary one.", "Wavevectors q are in the reciprocal axes of the conventional cell.", "The remaining notes are on the crystal's structure and ground state.", "A real form can lie above another if it is made at high pressure or temperature. DFT can also misrank two forms, as r²SCAN puts rutile above anatase, and hcp Co above bcc."], "caution": "Some of these results are doubtful; see the notes after them.", "structure": {"cell": {"a": 10.957, "b": 3.798, "c": 4.547}, "sites": [["Ge", "4c", 0.1242, 0.25, 0.1164], ["Se", "4c", 0.3518, 0.25, 0.9896]], "relaxed_in": "r²SCAN+rVV10", "starting_structure": "a measured one from the Crystallography Open Database"}, "values": {"has_imaginary_modes": false, "highest_frequency_cm-1": 237, "optical_frequencies_at_gamma_cm-1": [35, 35, 59, 78, 80, 81, 83, 90, 104, 164, 166, 169, 172, 179, 181, 190, 201, 205, 208, 214, 235], "frequencies_at_zone_boundary_cm-1": {"q = (1/2, 0, 0)": [24, 24, 25, 25, 41, 41, 79, 79, 84, 84, 98, 98, 165, 165, 170, 170, 179, 179, 202, 202, 208, 208, 233, 233], "q = (1/2, 0, 1/2)": [49, 49, 54, 54, 67, 67, 67, 67, 95, 95, 96, 96, 173, 173, 176, 176, 189, 189, 193, 193, 223, 223, 234, 234], "q = (0, 0, 1/2)": [49, 49, 52, 52, 67, 67, 67, 67, 91, 91, 101, 101, 172, 172, 176, 176, 185, 185, 195, 195, 223, 223, 234, 234], "q = (0, 1/2, 1/2)": [62, 62, 63, 63, 69, 69, 72, 72, 112, 112, 117, 117, 170, 170, 176, 176, 184, 184, 185, 185, 189, 189, 198, 198], "q = (1/2, 1/2, 1/2)": [64, 64, 64, 64, 69, 69, 69, 69, 115, 115, 115, 115, 172, 172, 172, 172, 186, 186, 186, 186, 193, 193, 193, 193], "q = (0, 1/2, 0)": [65, 65, 67, 67, 103, 103, 103, 103, 106, 106, 110, 110, 176, 176, 177, 177, 193, 193, 200, 200, 202, 202, 206, 206], "q = (1/2, 1/2, 0)": [66, 66, 66, 66, 103, 103, 103, 103, 108, 108, 108, 108, 176, 176, 176, 176, 195, 195, 195, 195, 206, 206, 206, 206]}, "dispersion_cm-1": {"(ζ, 0, 0)": {"ζ = 0": [0, 0, 0, 35, 35, 59, 78, 80, 81, 83, 92, 104, 164, 165, 169, 172, 179, 181, 201, 205, 205, 208, 231, 235], "ζ = 1/8*": [7, 7, 11, 34, 34, 57, 78, 80, 82, 83, 92, 104, 164, 165, 169, 172, 179, 181, 201, 204, 206, 208, 231, 235], "ζ = 1/4*": [13, 13, 22, 32, 32, 53, 79, 80, 83, 84, 94, 102, 164, 165, 169, 171, 179, 180, 202, 204, 206, 208, 232, 235], "ζ = 3/8*": [19, 19, 29, 29, 32, 48, 79, 80, 84, 84, 96, 101, 164, 165, 170, 171, 179, 180, 202, 203, 207, 208, 232, 234], "ζ = 1/2": [24, 24, 25, 25, 41, 41, 79, 79, 84, 84, 98, 98, 165, 165, 170, 170, 179, 179, 202, 202, 208, 208, 233, 233]}, "(0, ζ, 0)": {"ζ = 0": [0, 0, 0, 35, 35, 59, 78, 80, 81, 83, 90, 104, 165, 169, 172, 179, 181, 190, 201, 205, 208, 212, 214, 235], "ζ = 1/8*": [-15, 21, 36, 48, 54, 57, 74, 83, 87, 92, 94, 103, 171, 173, 177, 180, 182, 190, 198, 201, 206, 212, 212, 231], "ζ = 1/4*": [13, 42, 53, 62, 74, 80, 83, 86, 87, 99, 109, 117, 174, 176, 181, 183, 188, 191, 192, 197, 201, 207, 212, 221], "ζ = 3/8*": [46, 58, 67, 68, 89, 90, 93, 100, 100, 103, 116, 124, 175, 176, 179, 180, 190, 192, 192, 197, 202, 205, 210, 211], "ζ = 1/2": [65, 65, 67, 67, 103, 103, 103, 103, 106, 106, 110, 110, 176, 176, 177, 177, 193, 193, 200, 200, 202, 202, 206, 206]}, "(0, 0, ζ)": {"ζ = 0": [0, 0, 0, 35, 35, 59, 78, 80, 83, 83, 90, 104, 164, 165, 169, 172, 181, 181, 190, 205, 208, 214, 231, 235], "ζ = 1/8*": [18, 21, 21, 39, 39, 56, 78, 79, 80, 85, 93, 104, 165, 167, 169, 173, 179, 186, 189, 204, 208, 217, 231, 236], "ζ = 1/4*": [33, 38, 41, 48, 49, 53, 76, 78, 78, 89, 99, 103, 168, 170, 171, 175, 181, 188, 191, 199, 215, 221, 231, 237], "ζ = 3/8*": [44, 48, 51, 52, 56, 59, 72, 74, 83, 95, 97, 103, 171, 173, 174, 176, 183, 187, 194, 196, 220, 223, 232, 237], "ζ = 1/2": [49, 49, 52, 52, 67, 67, 67, 67, 91, 91, 101, 101, 172, 172, 176, 176, 185, 185, 195, 195, 223, 223, 234, 234]}}, "density_of_states": {"bin_width_cm-1": 20, "percent_of_modes": [1, 3, 10, 13, 12, 10, 1, 0, 16, 20, 11, 4]}, "mean_frequency_cm-1": 134, "mean_frequency_by_element_cm-1": {"Ge": 132, "Se": 136}, "debye_temperature_of_the_mean_frequency_K": 257, "widest_gap_cm-1": 39, "branch_groups": [{"branches": 12, "range_cm-1": [0, 125], "kinetic_energy_percent": {"Ge": 52, "Se": 48}}, {"branches": 12, "range_cm-1": [164, 237], "kinetic_energy_percent": {"Se": 52, "Ge": 48}}], "zero_point_energy_meV_per_atom": 25.0, "vibrational_free_energy_meV_per_atom": {"50 K": 24, "100 K": 18, "200 K": -7, "298 K": -43, "600 K": -197, "1000 K": -462}, "vibrational_entropy_J_per_K_mol_atoms": {"50 K": 6.3, "100 K": 16.1, "200 K": 30.5, "298 K": 39.9, "600 K": 56.9, "1000 K": 69.6}, "isochoric_heat_capacity_J_per_K_mol_atoms": {"50 K": 10.0, "100 K": 18.0, "200 K": 22.8, "298 K": 23.9, "600 K": 24.7, "1000 K": 24.8}, "isochoric_specific_heat_at_298_K_J_per_g_K": 0.316, "mean_on_site_force_constant_N_per_m": {"Ge": 91, "Se": 104}, "rms_displacement_along_one_axis_at_298_K_Å": null, "rms_displacement_along_one_axis_at_0_K_Å": null, "rms_displacement_by_axis_at_298_K_Å": null}, "measured": ["Measured: heat capacity 49.9 J/(mol K) (298 K).", "Measured: heat capacity 49.9 J/(mol K), or 24.9 J/(K·mol of atoms) (298 K).", "Measured on GeSe (gamma, hexagonal layered, P63mc): highest zone-centre phonon 269 cm⁻¹ (Raman spectroscopy).", "Measured: standard entropy 79.64 J/(mol K) (298.15 K).", "Measured: standard entropy 78.2 J/(mol K) (298 K)."], "ground_state": {"method": "r²SCAN+rVV10", "program": "dft", "energy_above_hull_meV_per_atom": 29, "magnetic_order": "none"}, "notes_on_the_results": {"notes": ["No mode is imaginary at the wavevectors that were calculated. Between them the interpolation dips to 16i cm⁻¹ in a few modes, which is probably its own error. Calculated directly at q = (0, 1/6, 0), where it gave 16i, the lowest mode is 27 cm⁻¹.", "The optical frequencies at Γ are without the shift of the longitudinal modes, which takes none above the highest.", "The zone's boundary is listed only where a wave doubles the cell. The softest mode there has 51% of its kinetic energy on Se and 49% on Ge, and moves the atoms mostly along b.", "The displacements are unsettled and may be far off, and the sums at 50 to 200 K are less sure than the rest, since they rest on the longest waves, which the interpolation makes too soft.", "The remaining notes are on the crystal's structure and ground state.", "The crystal lies 29 meV per atom above another structure of this formula, one from Alexandria in space group R-3m.", "At its size, the gap in r²SCAN+rVV10 is typically 20 to 40% too narrow, by our tests, and can be under half the real one."]}, "run_times": {"this_property": ["r²SCAN+rVV10 single point, 10 runs (8 atoms): from 20 s to 1.9 min (both of those: 128 k-points) on 4 vCPUs, summing to 15 min.", "r²SCAN+rVV10 single point, 27 runs: from 30 s (16 atoms, 64 k-points) to 4.2 min (48 atoms, 20 k-points) on 16 vCPUs, summing to 39 min.", "r²SCAN DFPT permittivity and Born charges with their ground state (8 atoms, 120 k-points, 288-point k-mesh for the field's response in a reduced basis): 3.1 min on 16 vCPUs (AMD EPYC).", "phonopy, phonon spectrum and thermal properties from given force constants (8 atoms): 2 s on 4 vCPUs (Intel Xeon).", "phonopy, phonon density of states from given force constants (8 atoms): 1 s on 4 vCPUs (Intel Xeon).", "phonopy, phonon dispersion from given force constants (8 atoms): 1 s on 4 vCPUs (Intel Xeon).", "Together these used 12 vCPU-hours."]}}